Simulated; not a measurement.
{"property": "formation energy and charge levels of a defect in a 2D semiconductor or insulator", "host": "monolayer GaS (GaSe type)", "formula": "GaS", "defect": "Sb on a site of Ga beside an adatom of H", "symbol": "Sb_Ga–H_ad", "series": ["Atoms on a site of Ga, beside an adatom of H, in monolayer GaS, with what is put in changing", "Monolayers with Sb on the site of a cation beside H as an adatom, with the host changing"], "method": "Plane-wave PAW DFT in our DFT code, on a free-standing monolayer that repeats only in its plane, with no symmetry and no vibrations. r²SCAN+rVV10 made 111 rough relaxations in a cell of 48 sites at one k-point, from different sites, remade bonds, random moves and net spins, and from the lowest neutral shapes among 120 relaxations in a learned potential. The search had no starts from the learned potential PET-MAD. In 3,051 other cases its starts gave a neutral form over 0.1 eV (4% of a typical gap) below the other first starts' in 1.0%, and such a form of another defect in 2.4%. That test covered only neutral states. r²SCAN+rVV10 relaxed the lowest few at each charge in the main cell of 144 sites at Γ, and HSE06, which has no dispersion here, relaxed the lowest few of those, and each charge's shape at the next. r²SCAN+rVV10 also tried HSE06's lowest. rev-vdW-DF2 relaxed only r²SCAN+rVV10's lowest, or failing that HSE06's. Each of these three functionals has its own lattice, which is held. Forces were brought under 0.025 eV/Å. The charges from −2 to +2 were tried. The screened hybrid is a single point on HSE06's structure. It is r²SCAN with a share of exact exchange that follows the sheet's calculated screening, from 15% at short range to 100% at long range. Spin–orbit coupling is only in the values that name it, which are single points with any moment along the normal. Each listed charge's lowest state in the main cell was tested by our DFT code's search for lower electronic states. A charged cell is corrected to a lone defect by our own form of the dielectric-slab correction (after Komsa and others, Phys. Rev. X 4, 031044), with r²SCAN+rVV10's static polarisabilities and the far atoms' potentials.", "lab_check_and_known_error": "This kind missed its lab check for levels, sites and ionisation energies, and passed it for the type of doping. The levels were measured by tunnelling in Mo and W dichalcogenides on substrates, while these sheets are free, and are themselves uncertain by 0.1 to 0.35 eV. With spin–orbit shifts added, HSE06's one-electron levels missed 21 measured depths by 0.30 eV on average (14% of the gap, against a mark of 10%), mostly by being shallower, and ordered 87% of clearly different pairs rightly. Its charge transition levels missed 12 by 0.29 eV (15%), the screened hybrid's by 0.27 (14%), and both ordered only 55% rightly. HSE06 had the measured type of doping in 24 of 26 cases, and the site, shape or spin in 10 of 14, some of them measured on thicker crystals, and two hosts' ionisation energies missed by 3% on average. Before doubtful measurements were set aside those were 25 of 29, 10 of 15 and, for three hosts, 6%. No formation energy was checked against a measurement. In r²SCAN+rVV10, and mostly in Mo and W dichalcogenides, a cell about twice as large moved formation energies and levels by 0.02 eV on average (under 1% of the mean energy or gap), though a shallow carrier's can move by 0.2. In that functional VASP repeated 49 formation energies to 0.02 eV on average (0.7% of their mean size), and 99 levels to under 0.01 eV (0.3% of the gap). In 59 cases from across this kind, a search with three times the starts found an HSE06 state that was over 0.1 eV lower (4% of a typical gap) at 10 of 195 charges, by up to 0.85 eV, though at none in a Mo or W dichalcogenide.", "definitions": "A defect counts as named while its guests stay near their sites and no other atom leaves its own by most of a bond. Other defects of the same atoms, such as swaps, weren't searched in full. Charge transition levels are thermodynamic, between the lowest shapes and spins found at each charge, and include the weakly screened energy of charging a sheet in vacuum. Of the band gaps, only the screened hybrid's and G₀W₀'s have that energy too, so a level just beyond another method's edge (a negative depth) can be inside a free sheet's gap. The screened hybrid's depths can be a few tenths of an eV too large, as its gap is mostly wider than G₀W₀'s and lacks spin–orbit coupling. A substrate or a dielectric would narrow the gap, and make donors and acceptors shallower. A carrier spreads over the cell if its mean weight on the outer half of the atoms is over 60% of that on all. A charge that is only such a carrier isn't counted, and a method that doesn't hold a charge has no value for its levels. A defect that is positive at mid-gap acts as a donor, and one that is negative as an acceptor, while a neutral one may still be a deep trap. There two charges are given where a level lies within 0.1 eV, and a neutral defect's spread carrier counts as given up. The screening length is 2π times the in-plane polarisability. One-electron levels are Kohn–Sham eigenvalues above that method's valence band, aligned by the far atoms with no charge correction. They're among the ten bands on either side of the last filled one, less those that spread over the cell. Without spin or spin–orbit coupling each holds two electrons. HSE06's solid reservoirs have r²SCAN+rVV10's cells, which are scaled to its own minimum unless they hold layers, chains or molecules. In a limit that is rich in one of the host's elements, the monolayer sets the other's, and no further compound is considered. A method in which the monolayer is unstable against its elements has no such limits. Heights count from the bent sheet, and nearest atoms are in Å from the defect's middle, with z along the normal. Moments are Hirshfeld's. A small v is a vacancy.", "notes": ["In r²SCAN+rVV10 the level to the charge +2 lies well inside the valence band, and isn't listed.", "In HSE06 the level to the charge -2 lies well inside the conduction band, and isn't listed."], "host_values": {"lattice_constants_Å": {"HSE06": [3.598], "r²SCAN+rVV10": [3.577], "rev-vdW-DF2": [3.61]}, "bonds_in_HSE06_Å": {"Ga–S": [2.33], "Ga–Ga": [2.46]}, "band_gap_eV": {"HSE06": 3.24, "screened hybrid": 4.29, "r²SCAN+rVV10": 2.81, "rev-vdW-DF2": 2.43, "r²SCAN+rVV10 with spin–orbit coupling": 2.8, "G₀W₀ from r²SCAN, on HSE06's structure": 4.25}, "valence_band_from_the_vacuum_eV": {"HSE06": -6.78, "screened hybrid": -7.34, "r²SCAN+rVV10": -6.49, "rev-vdW-DF2": -6.45, "r²SCAN+rVV10 with spin–orbit coupling": -6.49}, "static_screening_length_in_r²SCAN+rVV10_Å": 32.8, "carriers_trapped_by_the_perfect_sheet": {"about": "In the same cells and methods, the sheet with no defect was searched for a pair of holes or of electrons that traps itself, from joined atoms and broken bonds, and in HSE06 for a single carrier, from a few distortions. A positive depth means that they are lower trapped than in the band, and a negative one that the state is metastable. No barrier to trapping was calculated, and none of this was checked against a measurement.", "states": [{"carriers": "two electrons", "structure_in_HSE06": "Of the host's atoms, these have drawn together: Ga–Ga from 4.36 to 2.71 Å. Of the host's atoms, these have drawn apart: Ga–S from 2.33 to 3.26 Å and Ga–S from 2.33 to 3.27 Å.", "transition": "(0/-2)", "below_the_conduction_band_eV": {"HSE06": -0.64, "screened hybrid": -0.13, "r²SCAN+rVV10": -0.77}}, {"carriers": "a hole", "structure_in_HSE06": "No bond is made or broken. The largest moment is 0.12 μB, on Ga.", "transition": "(+1/0)", "above_the_valence_band_eV": {"HSE06": -0.27, "screened hybrid": 0.25}}, {"carriers": "two holes", "structure_in_HSE06": "Of the host's atoms, these have drawn apart: Ga–Ga from 2.46 to 4.32 Å.", "transition": "(+2/0)", "above_the_valence_band_eV": {"HSE06": -0.43, "screened hybrid": 0.01, "r²SCAN+rVV10": -0.83}}]}, "formation_energy_eV_per_formula_unit": {"HSE06": -1.55, "r²SCAN+rVV10": -1.46, "rev-vdW-DF2": -1.28}}, "formation_energy_when_neutral_eV": {"from solid Sb (R-3m), H₂ gas and solid Ga (Cmce)": {"HSE06": 3.07, "r²SCAN+rVV10": 3.02, "rev-vdW-DF2": 2.84}, "on the two limits": "They are lower bounds, since a guest's own compounds with the host's elements may form first, which can raise them by several eV.", "Ga-rich, with Sb from solid Sb (R-3m) and H from H₂ gas": {"HSE06": 3.07, "r²SCAN+rVV10": 3.02, "rev-vdW-DF2": 2.84}, "S-rich, with Sb from solid Sb (R-3m) and H from H₂ gas": {"HSE06": 1.52, "r²SCAN+rVV10": 1.56, "rev-vdW-DF2": 1.56}}, "energy_to_part_it_into_its_two_neutral_defects_eV": {"HSE06": 1.77, "r²SCAN+rVV10": 1.85, "rev-vdW-DF2": 1.53}, "charge_with_the_Fermi_level_at_mid_gap": {"HSE06": "+1 or 0", "screened hybrid": "+1 or 0", "r²SCAN+rVV10": "0", "rev-vdW-DF2": "+1 or 0"}, "charges_stable_within_the_gap": {"HSE06": [1, 0, -1], "screened hybrid": [1, 0, -1]}, "charge_transition_levels": [{"transition": "(+1/0)", "from_the_vacuum_eV": {"HSE06": -5.15, "screened hybrid": -5.24, "r²SCAN+rVV10": -5.2, "rev-vdW-DF2": -5.27, "r²SCAN+rVV10 with spin–orbit coupling": -5.21}, "above_the_valence_band_eV": {"HSE06": 1.63, "screened hybrid": 2.1, "r²SCAN+rVV10": 1.3, "rev-vdW-DF2": 1.17, "r²SCAN+rVV10 with spin–orbit coupling": 1.28}, "below_the_conduction_band_eV": {"HSE06": 1.61, "screened hybrid": 2.19, "r²SCAN+rVV10": 1.51, "rev-vdW-DF2": 1.26, "r²SCAN+rVV10 with spin–orbit coupling": 1.52}}, {"transition": "(0/-1)", "from_the_vacuum_eV": {"HSE06": -4.48, "screened hybrid": -4.47, "r²SCAN+rVV10": -4.42, "rev-vdW-DF2": -4.61, "r²SCAN+rVV10 with spin–orbit coupling": -4.43}, "above_the_valence_band_eV": {"HSE06": 2.3, "screened hybrid": 2.86, "r²SCAN+rVV10": 2.08, "rev-vdW-DF2": 1.83, "r²SCAN+rVV10 with spin–orbit coupling": 2.06}, "below_the_conduction_band_eV": {"HSE06": 0.94, "screened hybrid": 1.43, "r²SCAN+rVV10": 0.73, "rev-vdW-DF2": 0.6, "r²SCAN+rVV10 with spin–orbit coupling": 0.74}}], "agreement_of_the_methods": "HSE06, r²SCAN+rVV10 and rev-vdW-DF2 agree on the sign of the formation energy from the elements, and span 0.23 eV, or 7% of the largest. HSE06, screened hybrid, r²SCAN+rVV10 and rev-vdW-DF2 agree on its charge at mid-gap, though a level lies close to there. From the vacuum, the 4 functionals' (+1/0) levels span 0.12 eV, or 4% of HSE06's gap. From the vacuum, the 4 functionals' (0/-1) levels span 0.19 eV, or 6% of HSE06's gap.", "states": [{"charge": 1, "method": "HSE06", "net_spin_μB": 0, "structure": "One Ga lies 1.85 Å outwards from a site of Ga, with 1 H at 1.54 Å and 3 S at 2.32 Å. One Sb lies 0.31 Å inwards from a site of Ga, with 3 S at 2.46 Å. One H lies 2.32 Å beyond the sheet's outer plane of atoms, in line with a site of Ga along the normal, with 1 Ga at 1.54 Å. The two sites are 2.46 Å apart, one above the other. The Sb and the H are 5.54 Å apart.", "Bader_charges_e": ["Ga +1.32", "Sb +1.22", "H -0.29"], "one_electron_levels_in_the_gap_eV": {"HSE06": ["2.71 (×2): empty, 41% on S, 31% on Sb, 27% on Ga", "3.04: empty, 50% on Ga, 41% on S, 8% on Sb"], "r²SCAN+rVV10 with spin–orbit coupling": ["2.07 (×2): empty", "2.24 (×2): empty", "2.59 (×2): empty", "2.74 (×2): empty"]}, "charge_correction_eV": 0.8, "nearest_atoms": ["Ga 0.00 0.00 -3.13", "Sb 0.01 0.00 0.88", "H -0.01 0.00 -4.66", "S -1.78 -1.03 2.22", "S 0.00 2.06 2.23", "S 1.78 -1.03 2.23", "S 0.00 2.19 -2.34", "S 1.89 -1.09 -2.34", "S -1.89 -1.09 -2.33"]}, {"charge": 0, "method": "HSE06", "net_spin_μB": 1, "structure": "One Ga lies 1.85 Å outwards from a site of Ga, with 1 H at 1.54 Å and 3 S at 2.31 and 2.33 (×2) Å. One Sb lies 0.55 Å inwards and 0.37 Å sideways from a site of Ga, with 2 S at 2.49 Å. From it, that site's other neighbours are 1 S at 2.96 Å. One H lies 2.32 Å beyond the sheet's outer plane of atoms, in line with a site of Ga along the normal, with 1 Ga at 1.54 Å. The two sites are 2.46 Å apart, one above the other. The Sb and the H are 5.30 Å apart.", "largest_moments_μB": ["Sb 0.47", "S 0.19"], "Bader_charges_e": ["Ga +1.31", "Sb +0.84", "H -0.32"], "one_electron_levels_in_the_gap_eV": {"HSE06": ["1.25: up, filled, 41% on S, 41% on Sb, 18% on Ga", "3.12: up, empty, 40% on Ga, 40% on S, 19% on Sb", "0.04: down, filled, 65% on S, 35% on Ga", "2.52: down, empty, 38% on S, 37% on Sb, 25% on Ga", "3.18: down, empty, 51% on Ga, 40% on S, 9% on Sb"], "r²SCAN+rVV10 with spin–orbit coupling": ["0.03: filled", "1.20: filled", "2.07: empty", "2.59: empty", "2.69: empty"]}, "nearest_atoms": ["Ga -0.10 -0.06 -3.10", "Sb 0.24 0.14 0.65", "H -0.05 -0.03 -4.64", "S -0.09 2.03 2.23", "S 1.71 -1.09 2.24", "S -2.02 -1.17 -2.43", "S -0.09 2.15 -2.34", "S 1.81 -1.16 -2.35", "S -1.88 -1.09 2.31", "Ga 3.56 -0.04 1.22", "Ga 1.74 3.10 1.22", "Ga -1.89 -3.10 1.24", "Ga -3.63 -0.09 1.24", "Ga -1.87 -3.17 -1.23", "Ga -3.68 -0.03 -1.23", "Ga 3.52 -0.02 -1.24", "Ga 1.75 3.06 -1.24"]}, {"charge": -1, "method": "HSE06", "net_spin_μB": 0, "structure": "One Ga lies 1.84 Å outwards and 0.05 Å sideways from a site of Ga, with 1 H at 1.55 Å and 3 S at 2.31 and 2.34 (×2) Å. One Sb lies 0.80 Å inwards and 0.65 Å sideways from a site of Ga, with 2 S at 2.53 Å. From it, that site's other neighbours are 1 S at 3.58 Å. One H lies 2.31 Å beyond the sheet's outer plane of atoms, in line with a site of Ga along the normal, with 1 Ga at 1.55 Å. The two sites are 2.46 Å apart, one above the other. The Sb and the H are 5.07 Å apart.", "Bader_charges_e": ["Ga +1.31", "Sb +0.49", "H -0.34"], "one_electron_levels_in_the_gap_eV": {"HSE06": ["0.05: filled, 64% on S, 36% on Ga", "0.14: filled, 67% on S, 32% on Ga", "1.49: filled, 44% on Sb, 33% on S, 23% on Ga"], "r²SCAN+rVV10 with spin–orbit coupling": ["0.04 (×2): filled", "0.16 (×2): filled", "1.43 (×2): filled"]}, "charge_correction_eV": 0.77, "nearest_atoms": ["Ga -0.18 -0.10 -3.07", "Sb 0.42 0.24 0.42", "H -0.10 -0.06 -4.61", "S -0.12 1.97 2.18", "S 1.65 -1.09 2.18", "S -2.11 -1.22 -2.48", "S -0.15 2.13 -2.36", "S 1.76 -1.19 -2.35", "S -2.07 -1.20 2.56", "Ga 1.68 3.07 1.23", "Ga 3.50 -0.07 1.23", "Ga 3.46 -0.03 -1.20", "Ga 1.70 3.02 -1.21", "Ga -3.62 -0.17 1.33", "Ga -1.96 -3.05 1.33", "Ga -1.92 -3.15 -1.16", "Ga -3.68 -0.09 -1.16", "Ga -1.96 3.03 1.22", "Ga 1.64 -3.21 1.22", "Ga -1.98 3.03 -1.24"], "next_states_found": [{"higher_by_eV": {"HSE06": 0.17}, "net_spin_μB": 0, "structure": "One S lies 1.33 Å outwards and 0.86 Å sideways from a site of S, with 1 H at 1.34 Å and 1 Ga at 2.29 Å. From it, that site's other neighbours are 1 Ga at 3.65 Å. One Sb lies 0.08 Å inwards and 0.76 Å sideways from a site of Ga, with 1 S at 2.52 Å and 2 Ga at 2.62 and 2.75 Å. From it, that site's other neighbours are 1 S at 3.34 Å. One H lies 1.47 Å outwards and 1.11 Å sideways from a site of S, with 1 S at 1.34 Å. The two sites are 2.33 Å apart. The sheet bends by 0.3 Å across the cell. The Sb and the H are 3.03 Å apart."}]}], "lowest_neutral_shapes_of_the_search": [{"method": "r²SCAN+rVV10, roughly, in the small cell", "above_the_lowest_eV": 0.0, "net_spin_μB": 1, "structure": "One Ga lies 1.86 Å outwards from a site of Ga, with 1 H at 1.54 Å and 3 S at 2.32 Å. One Sb lies 0.59 Å inwards and 0.35 Å sideways from a site of Ga, with 2 S at 2.50 Å. From it, that site's other neighbours are 1 S at 2.96 Å. One H lies 2.31 Å beyond the sheet's outer plane of atoms, in line with a site of Ga along the normal, with 1 Ga at 1.54 Å. The two sites are 2.44 Å apart, one above the other. The Sb and the H are 5.26 Å apart."}, {"method": "r²SCAN+rVV10, roughly, in the small cell", "above_the_lowest_eV": 0.44, "net_spin_μB": 1, "structure": "One S lies 0.77 Å outwards and 0.75 Å sideways from a site of S, with 1 H at 1.35 Å and 2 Ga at 2.41 and 2.45 Å. One Sb lies 0.35 Å inwards and 0.38 Å sideways from a site of Ga, with 2 S at 2.52 and 2.84 Å and 1 Ga at 2.55 Å. One H lies 0.96 Å outwards and 0.59 Å sideways from a site of S, with 1 S at 1.35 Å. The two sites are 2.33 Å apart. The Sb and the H are 2.68 Å apart."}, {"method": "r²SCAN+rVV10, roughly, in the small cell", "above_the_lowest_eV": 0.74, "net_spin_μB": 1, "structure": "One S lies 1.24 Å outwards and 0.78 Å sideways from a site of S, with 1 H at 1.35 Å and 1 Ga at 2.31 Å. From it, that site's other neighbours are 1 Ga at 3.74 Å. One Sb lies 0.67 Å sideways from a site of Ga, with 2 S at 2.50 and 2.88 Å and 2 Ga at 2.65 and 2.86 Å. One H lies 1.19 Å outwards and 1.12 Å sideways from a site of S, with 1 S at 1.35 Å. The two sites are 2.33 Å apart. The Sb and the H are 3.41 Å apart."}, {"method": "r²SCAN+rVV10, roughly, in the small cell", "above_the_lowest_eV": 0.97, "net_spin_μB": 1, "structure": "One Sb lies 0.93 Å outwards from a site of Ga, with 1 H at 1.72 Å and 3 S at 2.57 Å. From it, that site's other neighbours are 1 Ga at 3.33 Å. One H lies 1.57 Å beyond the sheet's outer plane of atoms, in line with a site of Ga along the normal, with 1 Sb at 1.72 Å. The Sb and the H are 1.72 Å apart."}], "run_times": ["r²SCAN+rVV10 single point in our DFT code (48 atoms): 14 s on 4 vCPUs (AMD EPYC).", "r²SCAN+rVV10 rough relaxations of the search, up to eight in turn, in our DFT code, 20 runs (49 atoms): 98 to 5,319 s each on 4 vCPUs (AMD EPYC 9755).", "relaxations with a learned potential, and not DFT (49 atoms): 10 s on one shared H100.", "r²SCAN+rVV10 single point in our DFT code, 6 runs (144 to 145 atoms): 40 to 285 s each on 16 vCPUs (AMD EPYC, AMD EPYC 9755).", "r²SCAN+rVV10 relaxation in our DFT code, 10 runs (145 atoms): 225 to 626 s each on 16 vCPUs (AMD EPYC 9755).", "HSE06 single point in our DFT code (144 atoms): 17 s on one H200.", "HSE06 relaxation in our DFT code, 13 runs (145 atoms): 17 to 42 s each on one H100.", "HSE06 search for a lower electronic state in our DFT code, 5 runs (145 atoms): 46 to 69 s each on one H100.", "r²SCAN+rVV10 search for a lower electronic state in our DFT code, 4 runs (145 atoms): 365 to 557 s each on 16 vCPUs (AMD EPYC 9755).", "screened hybrid single point in our DFT code (144 atoms): 36 s on one H200.", "screened hybrid single point with a search for a lower electronic state in our DFT code, 4 runs (145 atoms): 70 to 147 s each on one H100.", "rev-vdW-DF2 single point in our DFT code (144 atoms): 67 s on 16 vCPUs (AMD EPYC).", "rev-vdW-DF2 relaxation with a search for a lower electronic state in our DFT code, 4 runs (145 atoms): 225 to 720 s each on 16 vCPUs (AMD EPYC 9755, Intel Xeon 6975P-C).", "r²SCAN+rVV10 spin–orbit single point in our DFT code (144 atoms): 14 s on one H200.", "r²SCAN+rVV10 spin–orbit single point with a search for a lower electronic state in our DFT code, 4 runs (145 atoms): 16 to 48 s each on one H100."]}